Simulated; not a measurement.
{"conductor": "Ir (fcc)", "boundary": "Σ5 (210)[001] symmetric tilt boundary", "disorientation_deg": 36.9, "guest": "F", "series": ["The resistance that guests add to the Σ5 (210)[001] symmetric tilt boundary of Ir (fcc)", "The resistance that F adds to conductors' grain boundaries"], "method": "Landauer transmission at zero bias between two semi-infinite perfect crystals, from plane-wave PAW DFT in our DFT code, in r²SCAN, PBEsol, LAK (the meta-GGA of Lebeda, Aschebrock and Kümmel) and PBEsol+SOC (with spin–orbit coupling), all on one structure. The junction's potential comes from a slab of 55 atoms, with about 15 Å or more of each crystal, k-points that span 38 Å or more, a Gaussian smearing of 0.1 eV and no search for lower electronic states. The program then solved that slab again with Fermi–Dirac occupations at 300 K, on k-points that it chose for an error of 1% in the resistance (612 inequivalent ones in r²SCAN, where the table of runs counts the first run's). Each crystal's potential comes from a bulk run of its own. The plane waves fade out smoothly around 570 eV in r²SCAN, 510 eV in PBEsol, 570 eV in LAK and 510 eV in PBEsol+SOC. The conductance per area, G, is averaged over the electrons' energies at 300 K, with the atoms at rest, and is summed over 923 inequivalent k-points in r²SCAN, which the program refined. With G₁ and G₂ the perfect crystals' ballistic conductances, the specific resistance is 1/G − (1/G₁ + 1/G₂)/2, a formula that takes the arriving electrons' directions to be randomised. 1 fΩ m² is 10⁻¹⁵ Ω m². Those sizes and methods are of the cell with 6.05 guests per nm². The clean boundary has the same cutoffs, in its own repeat.", "structure_found_by": "The clean boundary is flat, ordered and at 0 K. 5,099 trials on interatomic potentials, ranked by the learned potential PET-MAD, proposed its forms. r²SCAN relaxed the best in a periodic bicrystal, whose boundaries are about 13 Å apart, and this is the lowest that ended soundly, or the simplest that ties with it. It was then set between two perfect crystals at r²SCAN's lattice, which were held at the offset of that bicrystal's grains, and r²SCAN relaxed the 18 Å between them again, in a slab with about 7 Å or more of each. At 1.21 guests per nm², a learned potential proposed the guest's sites, r²SCAN relaxed 9 of them, and the lowest sound one was taken. Each denser cell starts from that site in a smaller repeat, with no new search, so it needn't be the lowest form at its coverage, and whether it would form wasn't calculated. Every cell was relaxed as a bicrystal with guests at one of its two boundaries, whose grains could part and slide, and then between perfect crystals as the clean one was. The guests are an ordered array, and not a random one. The dilute guest had no moment over 0.1 μB, so no cell has spin.", "tests": "On 15 ordered grain boundaries in 11 conductors, 25 Å of each crystal in the slab changed the resistance by at most 0.5%. Relaxing a region about 10 Å thicker around each of those boundaries changed its resistance by at most 2%. As a second code, SIESTA with TBtrans repeated 200 of our smaller ordered boundaries in PBEsol, on the same structures and by the same formula. Of those, 95 had a guest, and 183 were drawn at random. It gave no result on 2 more. Our DFT code's whole resistance differed from SIESTA's by a median 1.3%, and by at most 20%. In seven null tests, in which the guest was the host's own atom in a shaken supercell, the resistance came within 1.5% of the clean boundary's, and our margin for a real change is twice that. Without the refined run, what the guests add in the main method moved by a median 0.2% of the clean boundary's resistance, and by at most 3%, in 51 cells of 19 cases. A null test at copper's coherent twin was then 3.6% off, so without that run the margin is 7% at a boundary that reflects under a tenth.", "lab_check": "We found no usable measurement of what a known amount of an impurity adds to a boundary's resistance. On elemental metals' clean boundaries this method missed its lab check, as in earlier studies, since real polycrystals resisted up to several times as much.", "the_dilute_site": {"about": "In r²SCAN, PBEsol and RPBE, on r²SCAN's structures, scaled to each method's lattice, at a fixed length and at 0 K. A negative energy favours the boundary over the guest's lowest site in the bulk. In 20 tests, twice the area moved such an energy by about 0.04 eV on average (3 to 6% of the mean size), and by 0.2 eV at most. The lab check above isn't of these energies.", "sort": "in place of Ir", "distance_from_the_boundary's_plane_A": 0.83, "segregation_energy_eV": {"r²SCAN": -1.41, "PBEsol": -1.43, "RPBE": -1.34}}, "by_coverage": [{"guests_per_nm2": 1.21, "guests'_spacing_along_their_rows_and_between_those_A": [8.6, 9.6], "doubts": ["Some of these results are doubtful; see the notes after them."], "results": {"r²SCAN": {"specific_resistance_fOhm_m2": 0.611, "conductance_per_fOhm_m2": 0.9108, "perfect_crystal's_ballistic_conductance_per_fOhm_m2": 2.05, "percent_of_channels_reflected": 55.6, "program's_estimate_of_the_k_sum's_error_in_the_conductance_percent": 0.8}, "PBEsol": {"specific_resistance_fOhm_m2": 0.595, "conductance_per_fOhm_m2": 0.9265, "perfect_crystal's_ballistic_conductance_per_fOhm_m2": 2.07, "percent_of_channels_reflected": 55.1, "program's_estimate_of_the_k_sum's_error_in_the_conductance_percent": 0.9}, "LAK": {"specific_resistance_fOhm_m2": 0.647, "conductance_per_fOhm_m2": 0.8758, "perfect_crystal's_ballistic_conductance_per_fOhm_m2": 2.02, "percent_of_channels_reflected": 56.6, "program's_estimate_of_the_k_sum's_error_in_the_conductance_percent": 0.9}, "PBEsol+SOC": {"specific_resistance_fOhm_m2": 0.634, "conductance_per_fOhm_m2": 0.8732, "perfect_crystal's_ballistic_conductance_per_fOhm_m2": 1.96, "percent_of_channels_reflected": 55.3, "program's_estimate_of_the_k_sum's_error_in_the_conductance_percent": 0.9}}, "clean_boundary's_specific_resistance_fOhm_m2": {"r²SCAN": 0.458, "PBEsol": 0.451, "LAK": 0.487, "PBEsol+SOC": 0.499}, "added_resistance_fOhm_m2": {"r²SCAN": 0.153, "PBEsol": 0.145, "LAK": 0.159, "PBEsol+SOC": 0.135}, "added_as_percent_of_the_clean": {"r²SCAN": 33, "PBEsol": 32, "LAK": 33, "PBEsol+SOC": 27}, "agreement": "All 4 methods with a value have it raise the resistance, by 27% to 33%.", "in_r²SCAN": {"guest's_neighbours_within_1.25_times_its_shortest_bonds_A": {"Ir": [2.02, 2.21, 2.42]}, "widening_over_the_clean_boundary_A": -0.05, "grains'_slide_from_the_start_A": 0.25, "largest_change_in_a_distance_under_3.5_A_from_the_start_A": 0.5, "guest's_Bader_charge_e": -0.66}, "notes_on_the_results": {"doubts": ["In r²SCAN and PBEsol and LAK and PBEsol+SOC this cell or the clean one lacks the second, refined self-consistent run, so their difference is less sure.", "In the transmission's longer slab r²SCAN leaves a force of 0.10 eV/Å on a relaxed atom."]}}, {"guests_per_nm2": 3.03, "guests'_spacing_along_their_rows_and_between_those_A": [4.7, 7.0], "doubts": ["Some of these results are doubtful; see the notes after them."], "results": {"r²SCAN": {"specific_resistance_fOhm_m2": 0.787, "conductance_per_fOhm_m2": 0.7842, "perfect_crystal's_ballistic_conductance_per_fOhm_m2": 2.05, "percent_of_channels_reflected": 61.7, "program's_estimate_of_the_k_sum's_error_in_the_conductance_percent": 0.9}, "PBEsol": {"specific_resistance_fOhm_m2": 0.757, "conductance_per_fOhm_m2": 0.8048, "perfect_crystal's_ballistic_conductance_per_fOhm_m2": 2.06, "percent_of_channels_reflected": 61.0, "program's_estimate_of_the_k_sum's_error_in_the_conductance_percent": 0.9}, "LAK": {"specific_resistance_fOhm_m2": 0.837, "conductance_per_fOhm_m2": 0.7504, "perfect_crystal's_ballistic_conductance_per_fOhm_m2": 2.02, "percent_of_channels_reflected": 62.8, "program's_estimate_of_the_k_sum's_error_in_the_conductance_percent": 0.9}, "PBEsol+SOC": {"specific_resistance_fOhm_m2": 0.787, "conductance_per_fOhm_m2": 0.7701, "perfect_crystal's_ballistic_conductance_per_fOhm_m2": 1.96, "percent_of_channels_reflected": 60.6, "program's_estimate_of_the_k_sum's_error_in_the_conductance_percent": 0.9}}, "clean_boundary's_specific_resistance_fOhm_m2": {"r²SCAN": 0.458, "PBEsol": 0.451, "LAK": 0.487, "PBEsol+SOC": 0.499}, "added_resistance_fOhm_m2": {"r²SCAN": 0.329, "PBEsol": 0.307, "LAK": 0.35, "PBEsol+SOC": 0.289}, "added_as_percent_of_the_clean": {"r²SCAN": 72, "PBEsol": 68, "LAK": 72, "PBEsol+SOC": 58}, "agreement": "All 4 methods with a value have it raise the resistance, by 58% to 72%.", "in_r²SCAN": {"guest's_neighbours_within_1.25_times_its_shortest_bonds_A": {"Ir": [2.03, 2.22, 2.33, 2.64]}, "widening_over_the_clean_boundary_A": -0.15, "grains'_slide_from_the_start_A": 0.38, "largest_change_in_a_distance_under_3.5_A_from_the_start_A": 0.56, "guest's_Bader_charge_e": -0.66}, "notes_on_the_results": {"doubts": ["From its start at the searched site the grains slid by 0.4 Å, and neighbours' distances changed by up to 0.6 Å. So the boundary has changed its form, and the added resistance includes that.", "In PBEsol+SOC this cell or the clean one lacks the second, refined self-consistent run, so their difference is less sure.", "In the transmission's longer slab r²SCAN leaves a force of 0.10 eV/Å on a relaxed atom."]}}, {"guests_per_nm2": 6.05, "guests'_spacing_along_their_rows_and_between_those_A": [3.8, 4.3], "doubts": ["Some of these results are doubtful; see the notes after them."], "results": {"r²SCAN": {"specific_resistance_fOhm_m2": 0.793, "conductance_per_fOhm_m2": 0.7806, "perfect_crystal's_ballistic_conductance_per_fOhm_m2": 2.05, "percent_of_channels_reflected": 61.9, "program's_estimate_of_the_k_sum's_error_in_the_conductance_percent": 0.8}, "PBEsol": {"specific_resistance_fOhm_m2": 0.755, "conductance_per_fOhm_m2": 0.8067, "perfect_crystal's_ballistic_conductance_per_fOhm_m2": 2.06, "percent_of_channels_reflected": 60.9, "program's_estimate_of_the_k_sum's_error_in_the_conductance_percent": 0.8}, "LAK": {"specific_resistance_fOhm_m2": 0.849, "conductance_per_fOhm_m2": 0.7444, "perfect_crystal's_ballistic_conductance_per_fOhm_m2": 2.02, "percent_of_channels_reflected": 63.2, "program's_estimate_of_the_k_sum's_error_in_the_conductance_percent": 0.8}, "PBEsol+SOC": {"specific_resistance_fOhm_m2": 0.781, "conductance_per_fOhm_m2": 0.774, "perfect_crystal's_ballistic_conductance_per_fOhm_m2": 1.96, "percent_of_channels_reflected": 60.4, "program's_estimate_of_the_k_sum's_error_in_the_conductance_percent": 0.8}}, "clean_boundary's_specific_resistance_fOhm_m2": {"r²SCAN": 0.458, "PBEsol": 0.451, "LAK": 0.487, "PBEsol+SOC": 0.499}, "added_resistance_fOhm_m2": {"r²SCAN": 0.336, "PBEsol": 0.305, "LAK": 0.361, "PBEsol+SOC": 0.282}, "added_as_percent_of_the_clean": {"r²SCAN": 73, "PBEsol": 68, "LAK": 74, "PBEsol+SOC": 57}, "agreement": "All 4 methods with a value have it raise the resistance, by 57% to 74%.", "in_r²SCAN": {"guest's_neighbours_within_1.25_times_its_shortest_bonds_A": {"Ir": [2.09, 2.13, 2.32, 2.59]}, "widening_over_the_clean_boundary_A": -0.38, "grains'_slide_from_the_start_A": 1.22, "largest_change_in_a_distance_under_3.5_A_from_the_start_A": 0.92, "guest's_Bader_charge_e": -0.67}, "notes_on_the_results": {"doubts": ["From its start at the searched site the grains slid by 1.2 Å, and neighbours' distances changed by up to 0.9 Å. So the boundary has changed its form, and the added resistance includes that.", "In the transmission's longer slab r²SCAN leaves a force of 0.11 eV/Å on a relaxed atom."]}}], "the_boundary": {"about": "In r²SCAN, for the clean boundary in the periodic bicrystal. A bond joins atoms within 3.28 Å. An atom is disturbed if its neighbours lie, as a root mean square, over a tenth of the shortest bond from their places in either grain.", "lattice_constants_A": [3.845, 3.845, 3.845], "energy_J_m2": 1.634, "excess_volume_A3_per_A2": 0.4, "repeat's_area_A2": 16.5, "the_boundary's_plane_is": "a mirror", "disturbed_atoms_per_nm2": 30.3, "net_bonds_missing_per_nm2": 18.2, "shortest_distances_A": {"bicrystal": {"Ir–Ir": 2.41}, "bulk": {"Ir–Ir": 2.72}}}, "structure_at_6.05_guests_per_nm2": {"guest's_place_among_the_atoms_between_counted_from_0": 11, "repeat_in_the_plane_A": [[3.845, 0.0, 0.0], [1.9225, 4.2988, 0.0]], "lower_crystal": {"fills_the_heights_below_A": 4.039, "vectors_A": [[-3.845, 0.0, 0.0], [-1.9225, -4.2988, 0.0], [-1.9225, -1.7195, 0.8598]], "atoms_A": [["Ir", 3.824, 1.194, 7.048]]}, "atoms_between_A": [["Ir", 3.828, 2.062, 4.462], ["Ir", 1.899, 0.336, 5.33], ["Ir", 1.903, 2.913, 6.193], ["Ir", 3.83, 1.196, 7.042], ["Ir", 3.816, 3.775, 7.896], ["Ir", 1.903, 2.068, 8.769], ["Ir", 3.824, 0.35, 9.611], ["Ir", 3.804, 2.914, 10.497], ["Ir", 1.888, 1.215, 11.347], ["Ir", 2.005, 3.805, 12.151], ["Ir", 3.683, 1.904, 13.03], ["F", 4.596, 3.592, 13.863], ["Ir", 0.922, 0.442, 14.861], ["Ir", 2.878, 2.057, 15.665], ["Ir", 4.804, 3.833, 16.543], ["Ir", 0.958, 1.276, 17.375], ["Ir", 2.892, 2.984, 18.233], ["Ir", 2.879, 0.406, 19.091], ["Ir", 0.956, 2.124, 19.966], ["Ir", 2.883, 3.841, 20.815], ["Ir", 2.878, 1.261, 21.667]], "upper_crystal": {"fills_the_heights_above_A": 22.104, "vectors_A": [[3.845, 0.0, 0.0], [1.9225, 4.2988, 0.0], [1.9225, 1.7195, 0.8598]], "atoms_A": [["Ir", 0.958, 2.12, 19.954]]}}, "run_times": ["r²SCAN relaxation between two leads, in our DFT code, 2 runs (37 atoms): 56 to 87 s each on 16 vCPUs (AMD EPYC).", "r²SCAN relaxation of a bicrystal and its third vector, in our DFT code (150 atoms): 43 s on one H200.", "r²SCAN relaxation of a bicrystal and its third vector, in our DFT code (150 atoms): 14 s on one H100.", "r²SCAN relaxation between two leads, in our DFT code, 2 runs (74 to 185 atoms): 17 to 56 s each on one H200.", "transmission in our DFT code, with no result as it passed its time limit, 4 runs: 7,204 s each on one H200.", "r²SCAN transmission in our DFT code, in which at least one calculation stopped for want of memory: 967 s on 32 vCPUs (AMD EPYC).", "r²SCAN transmission in our DFT code, 4 runs (55 to 275 atoms): 196 to 522 s each on one H200.", "PBEsol transmission in our DFT code, in which at least one calculation stopped for want of memory (275 atoms): 931 s on 32 vCPUs (AMD EPYC).", "PBEsol transmission in our DFT code, 2 runs (110 to 275 atoms): 392 to 421 s each on one H200.", "LAK transmission in our DFT code, in which at least one calculation stopped for want of memory: 488 s on 32 vCPUs (AMD EPYC).", "LAK transmission in our DFT code, 4 runs (55 to 275 atoms): 198 to 491 s each on one H200.", "transmission in our DFT code, with no result as it ran out of memory, 2 runs: 129 s each on one H200.", "PBEsol+SOC transmission in our DFT code, in which at least one calculation stopped for want of memory, 3 runs: 3 to 843 s each on 32 vCPUs (AMD EPYC).", "PBEsol+SOC transmission in our DFT code (275 atoms): 6,511 s on one H100.", "PBEsol transmission in our DFT code, 2 runs (55 atoms): 8,530 to 15,696 s each on 32 vCPUs (AMD EPYC).", "PBEsol+SOC transmission in our DFT code, 3 runs (55 to 110 atoms): 387 to 3,847 s each on one H200.", "r²SCAN relaxation of a bicrystal and its third vector, in our DFT code, 4 runs (30 to 60 atoms): 53 to 215 s each on 16 vCPUs (AMD EPYC)."]}